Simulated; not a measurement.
{"formula": "Rb2Cd3ScF12", "space_group": "R-3m", "property": "magnetic ground state among collinear orders", "method": {"name": "r²SCAN", "program": "dft", "known_error": "On oxides and halides that come out as metals without a U in our tests, it told rightly whether a magnet has a net moment or is an antiferromagnet in 25 of 44, and gave moments to 32 of 38 that have no magnetic order. Its competing phases and elements may have used any of our builds. Put on one zero, their energies agreed within 0.13 meV per atom in nine of ten, but about one magnetic run in fifty ended in another state."}, "notes": ["The moments are spins alone, and a site's is that within a sphere whose radius is about 0.4 of its atom's shortest bond.", "A label such as F2 counts that element's sites, in the structure's order.", "r²SCAN can give a metal moments that are too large, or that the real one lacks, and can choose the wrong order."], "caution": "Some of these results are doubtful; see the notes after them.", "values": {"magnetic_order": "ferromagnetic", "kind_of_order_is_decided_in_this_method": false, "net_moment_μB_per_formula_unit": 0.96, "magnetisation_T": 0.033, "site_moments_μB": {"Cd": 0.08, "F2": 0.12}, "spin_polarisation_at_fermi_level_percent": -41, "list_of_orders": [{"order": "parallel spins", "energy_meV_per_magnetic_atom": 0}, {"order": "no moments", "energy_meV_per_magnetic_atom": 4.7}]}, "structure": {"cell": {"a": 7.73, "c": 19.563}, "sites": [["Rb", "6c", 0, 0, 0.3891], ["Cd", "9d", 0.5, 0, 0.5], ["Sc", "3a", 0, 0, 0], ["F", "18h", 0.1245, 0.8755, 0.9426], ["F", "18h", 0.1397, 0.8603, 0.1963]], "relaxed_in": "r²SCAN", "starting_structure": "a calculated one from the Alexandria database"}, "ground_state": {"method": "r²SCAN", "program": "dft", "energy_above_hull_meV_per_atom": 78}, "notes_on_the_results": {"notes": ["By their coarse meshes of k-points, the list's energies can be several meV off.", "The polarisation is averaged over about 0.1 eV, and is negative since it favours the minority spin.", "The magnetic order is undecided, since a rougher run with opposed spins, which are slight within the atomic spheres, ended near or below parallel spins and wasn't followed up. The values are for the lowest of the other states.", "No state is clearly lower than this one, of those found from seven collinear starts. The list's distances and energies, per Cd, are from rougher runs with fewer k-points, on the structure relaxed from parallel spins. With the full k-points, and relaxed only where that promised a gain, the best other state lies 6.8 meV per Cd higher. One rougher run, whose opposed spins are slight within the atomic spheres, ended level with parallel spins, and isn't counted among the other states. So parallel spins may lead by less or not at all.", "It isn't a half-metal: the majority spin has a gap of 5.18 eV, but the bands that touch have opposite spins. The crystal's carriers and moments are those of holes in its anions' p bands. A functional without exact exchange spreads such holes too far, and so can a hybrid on the same symmetric structure. A real crystal would probably trap them, on single anions or in bonds between two, and not be a magnetic metal."]}}